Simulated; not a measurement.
{"formula": "SiTe2", "space_group": "I-42d", "property": "Seebeck coefficient against doping and temperature", "of": {"carriers": "holes"}, "method": {"name": "Boltzmann equation at a constant relaxation time, on HSE06's bands with spin–orbit coupling, as our own script fitted them to its levels and r²SCAN's", "program": "The DFT code and BoltzTraP2 26.3.1", "known_error": "In our only tests with gaps over 1 eV in r²SCAN, on three oxides and TiCoSb, whose gaps reach 2.2 eV, it fell short of all 14 measured coefficients, typically by a third."}, "notes": ["BoltzTraP2 interpolated the bands from 193 k-points that symmetry leaves distinct, and misses further points near the edges by about 2 meV.", "Each mass is that of one parabolic band with as many holes and the same conductivity or Seebeck coefficient.", "The values without an axis are for grains of all orientations side by side.", "While one sign of carrier conducts, the coefficient depends on how the relaxation time changes with energy, and not on its length. The second set of values has scattering in proportion to the density of states, which in doped crystals missed measurements by more, nearly always falling short, and sometimes had the wrong sign.", "Doping only moves the Fermi level in the static crystal's bands, which is crude at 10²¹ per cm³. Phonon drag and polarons are left out, and whether the crystal can be so doped or so heated isn't calculated.", "The remaining notes are on the crystal's structure and ground state.", "Without spin–orbit coupling, a narrow gap in r²SCAN+rVV10 of a compound of Sb, Te, Hg or Tl can be too wide as well as too narrow.", "With spin–orbit coupling a gap in r²SCAN+rVV10 is usually too narrow, so it needn't be nearer the real one than the gap without."], "caution": "Some of these results are doubtful; see the notes after them.", "structure": {"cell": {"a": 6.337, "c": 9.912}, "sites": [["Si", "4a", 0, 0, 0], ["Te", "8d", 0.2403, 0.25, 0.125]], "relaxed_in": "r²SCAN+rVV10", "starting_structure": "a calculated one from the Open Quantum Materials Database"}, "values": {"net_doping_per_cm3": [1e+18, 1e+19, 1e+20, 1e+21], "seebeck_coefficient_microvolt_per_K": {"300 K": [403, 214, 80, 51], "600 K": [516, 322, 160, 90], "900 K": [605, 409, 233, 119]}, "seebeck_coefficient_with_scattering_by_density_of_states_microvolt_per_K": {"300 K": [349, 160, 29, -20], "600 K": [436, 241, 72, -16], "900 K": [499, 302, 120, 1]}, "seebeck_coefficient_by_axis_microvolt_per_K": {"a": {"300 K": [421, 231, 88, 54], "600 K": [535, 340, 174, 96], "900 K": [624, 428, 248, 126]}, "c": {"300 K": [384, 195, 66, 41], "600 K": [489, 295, 135, 71], "900 K": [571, 376, 201, 99]}}, "conductivity_over_relaxation_time_1e18_per_ohm_m_s": {"300 K": [0.053, 0.53, 4.6, 29], "600 K": [0.047, 0.46, 4.1, 27], "900 K": [0.039, 0.38, 3.5, 25]}, "conductivity_over_relaxation_time_by_axis_1e18_per_ohm_m_s": {"a": {"300 K": [0.04, 0.41, 4.3, 32], "600 K": [0.041, 0.41, 4.0, 30], "900 K": [0.037, 0.37, 3.5, 27]}, "c": {"300 K": [0.08, 0.75, 5.2, 24], "600 K": [0.059, 0.57, 4.4, 21], "900 K": [0.042, 0.41, 3.5, 19]}}, "undoped_seebeck_coefficient_microvolt_per_K": {"900 K": -113}, "undoped_seebeck_coefficient_with_scattering_by_density_of_states_microvolt_per_K": {"900 K": 18}, "undoped_seebeck_coefficient_by_axis_microvolt_per_K": {"a": {"900 K": -74}, "c": {"900 K": -177}}, "undoped_conductivity_over_relaxation_time_1e18_per_ohm_m_s": {"900 K": 0.0011}, "undoped_conductivity_over_relaxation_time_by_axis_1e18_per_ohm_m_s": {"a": {"900 K": 0.001}, "c": {"900 K": 0.0013}}, "undoped_carriers_of_each_sign_per_cm3": {"900 K": 1.3e+16}, "fermi_level_below_the_valence_band_top_eV": {"300 K": [-0.06, 0.01, 0.13, 0.37], "600 K": [-0.18, -0.05, 0.1, 0.35], "900 K": [-0.33, -0.15, 0.05, 0.31]}, "conductivity_mass_in_electron_masses": {"300 K": [0.53, 0.54, 0.62, 0.96], "600 K": [0.6, 0.61, 0.68, 1.0], "900 K": [0.73, 0.74, 0.8, 1.1]}, "seebeck_mass_in_electron_masses": {"300 K": [0.49, 0.5, 0.6, 1.7], "600 K": [0.6, 0.61, 0.72, 1.6], "900 K": [0.79, 0.8, 0.91, 1.5]}, "highest_power_factor_over_relaxation_time_1e10_W_per_m_K2_s": {"300 K": 7.6, "600 K": 22, "900 K": 35}, "doping_at_that_power_factor_per_cm3": {"300 K": 1e+21, "600 K": 1e+21, "900 K": 1e+21}, "seebeck_coefficient_at_that_power_factor_microvolt_per_K": {"300 K": 51, "600 K": 90, "900 K": 119}, "with_a_coefficient_of_at_least_100_microvolt_per_K": {"highest_power_factor_over_relaxation_time_1e10_W_per_m_K2_s": {"300 K": 2.9, "600 K": 19}, "doping_at_that_power_factor_per_cm3": {"300 K": 5e+19, "600 K": 6e+20}, "seebeck_coefficient_at_that_power_factor_microvolt_per_K": {"300 K": 107, "600 K": 100}}, "gap_of_these_bands_eV": 1.35}, "ground_state": {"method": "r²SCAN+rVV10", "program": "dft", "energy_above_hull_meV_per_atom": 3, "magnetic_order": "none"}, "notes_on_the_results": {"notes": ["The bands are r²SCAN's, corrected by a fit to HSE06's own levels at 51 k-points. Near the edges the fit misses a point that is left out of it by about 2 meV, on average.", "The bands have a gap of 1.35 eV, against a gap of 1.04 eV in r²SCAN with spin–orbit coupling.", "Within 0.3 eV of their top, the valence bands have maxima at a point near k = (0.04, 0.01, 0) (one valley, in one spin–orbit branch). Here k is in the reciprocal axes of the conventional cell. Valleys with a barrier of under 15 meV between them count as one. Where the coupling parts the spins, a valley that is named for a point may lie beside it.", "The undoped values hang on the gap, and the coefficient above all on the assumption that electrons and holes have the same relaxation time. At 900 K the two sets disagree even in its sign, so the bands alone don't settle it. At 900 K they hold only for a perfect crystal, since a real one's defects can outnumber so few carriers. At 300 and 600 K the gap is too wide for the sums to give them.", "The highest power factor is sought among the dopings of 10¹⁷ to 10²¹ per cm³ that give the coefficient the carriers' own sign, and leave the Fermi level within 0.5 eV of the gap. At 300, 600 and 900 K it is still rising at one of those limits. At 300 and 600 K its coefficient is under 100 μV/K in size, so the carriers' own conduction of heat would leave a poor thermoelectric."]}, "run_times": {"this_property": ["r²SCAN single point, 2 runs (6 atoms): 6 s (75 k-points) and 10 s (200 k-points) on 4 vCPUs (AMD EPYC).", "r²SCAN single point with band energies, 3 runs (6 atoms, 75 k-points): from 8 s (bands at 19 k-points) to 14 s (bands at 59 k-points) on 4 vCPUs (AMD EPYC), summing to 30 s.", "r²SCAN+SOC single point with band energies, 3 runs (6 atoms, 75 k-points): from 11 s (bands at 27 k-points) to 51 s (bands at 113 k-points) on 16 vCPUs (Intel Xeon), summing to 97 s.", "r²SCAN+SOC single point with band energies, 2 runs (6 atoms, 75 k-points, bands at 6 k-points): 26 to 29 s each on 4 vCPUs (Intel Xeon).", "Gaussian-process model of a hybrid's correction to the bands, 3 runs: 1 s each on 4 vCPUs (AMD EPYC), summing to 3 s.", "HSE06+SOC single point with band energies, 2 runs (6 atoms, 3×3×3 k-mesh, light settings): 99 s (bands at 20 k-points) and 4.3 min (bands at 25 k-points) on 16 vCPUs (Intel Xeon).", "BoltzTraP2, band interpolation and Boltzmann transport (6 atoms, 10 bands, 193 irreducible k-points): 8 s on 4 vCPUs (AMD EPYC).", "BoltzTraP2, band interpolation and search for valleys (6 atoms, 10 bands, 193 irreducible k-points): 6 s on 4 vCPUs (AMD EPYC).", "Together these used 2.2 vCPU-hours."]}}